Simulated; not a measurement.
{"formula": "La6RuRh2Ir", "space_group": "R3", "property": "electric field gradients and quadrupole couplings", "method": {"name": "r²SCAN", "program": "dft", "known_error": "These runs use's own PAW data, which differ from the ground state's."}, "notes": ["The gradients are for atoms at rest. Vzz is the tensor's principal value of largest size. A coupling is the size of eQVzz/h, for the isotope's tabulated quadrupole moment Q (Stone, IAEA, INDC(NDS)-0833, 2021). A site's number counts its element's sites in the structure's order.", "Spin–orbit coupling is left out, which can move the gradients at and beside Ir. In our tests it moved some heavy elements' by next to nothing, and Bi's in Bi₂Se₃ by over half."], "caution": "Some of these results are doubtful; see the notes after them.", "values": {"sites": {"La1": {"Vzz_1e21_V_per_m2": -6.89, "asymmetry": 0.94, "isotope": "139La", "quadrupole_coupling_size_MHz": 34.3, "highest_NQR_line_MHz": 6.65}, "La2": {"Vzz_1e21_V_per_m2": 5.7, "asymmetry": 0.29, "isotope": "139La", "quadrupole_coupling_size_MHz": 28.4, "highest_NQR_line_MHz": 6.03}, "Ru": {"Vzz_1e21_V_per_m2": -5.54, "asymmetry": 0.0, "isotope": "101Ru", "quadrupole_coupling_size_MHz": 61.6, "highest_NQR_line_MHz": 18.5}, "Rh1": {"Vzz_1e21_V_per_m2": -6.79, "asymmetry": 0.0}, "Rh2": {"Vzz_1e21_V_per_m2": -7.12, "asymmetry": 0.0}, "Ir": {"Vzz_1e21_V_per_m2": -14.4, "asymmetry": 0.0, "Vzz_axis": "along c (towards a neighbouring Rh)", "isotope": "191Ir", "quadrupole_coupling_size_MHz": 284, "highest_NQR_line_MHz": 142}}}, "structure": {"cell": {"a": 7.193, "c": 19.648}, "sites": [["La", "9b", 0.0039, 0.669, 0], ["La", "9b", 0.0037, 0.3384, 0.1657], ["Ru", "3a", 0, 0, 0.4118], ["Rh", "3a", 0, 0, 0.2512], ["Rh", "3a", 0, 0, 0.7526], ["Ir", "3a", 0, 0, 0.9142]], "relaxed_in": "r²SCAN", "starting_structure": "a calculated one from the Alexandria database"}, "ground_state": {"method": "r²SCAN", "program": "dft", "energy_above_hull_meV_per_atom": 41, "magnetic_order": "none"}, "notes_on_the_results": {"notes": ["By Löwdin's projections in the DFT code, Ir's d orbitals hold 8.13 electrons, and dxy + dx²−y² − (dxz + dyz)/2 − dz² is +0.04, with z along the axis of Vzz. These counts move charge from anions to cations, so they compare only between sites with like neighbours, and to about 0.03 electron. A positive imbalance makes Vzz more positive, but uneven p orbitals, which aren't counted, often outweigh it.", "The gradient at Ir is less sure than the known error says.", "At La1, La2, Ru, Rh1 and Rh2, a coarser mesh of k-points may change the gradient by up to a quarter, or by 0.04 × 10²¹ V/m² where it is small.", "Where the asymmetry is near 1, Vzz's sign and axis say little."]}, "run_times": {"this_property": ["r²SCAN single point with electric field gradients (10 atoms, 12×12×12 k-mesh): 3.7 min on 16 vCPUs (Intel Xeon).", "r²SCAN single point with electric field gradients on a coarser k-mesh as a check (10 atoms, 9×9×9 k-mesh): 4.9 min on 4 vCPUs (Intel Xeon).", "r²SCAN single point (10 atoms, 7×7×7 k-mesh): 19 s on 16 vCPUs (AMD EPYC).", "Together these used 84 vCPU-minutes."]}}